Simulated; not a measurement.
{"formula": "Sc2Ru2In", "space_group": "Immm", "property": "relaxed structure and formation energy", "method": {"name": "r²SCAN", "program": "dft", "known_error": "On alloys and other crystals with few anions or none in our tests, it missed measured formation enthalpies by 0.05 eV per atom and volumes by 1.5% on average. Its competing phases and elements may have used any of our builds. Put on one zero, their energies agreed within 0.13 meV per atom in nine of ten, but about one magnetic run in fifty ended in another state."}, "notes": ["A learned potential took the relaxation's first steps, and DFT finished it. No distortion of lower symmetry was looked for, except any that an order of spins or orbitals brings, so the crystal may be unstable against one.", "The hull is built from a list of measured and predicted phases of these elements, in the same method. Most of those were relaxed by a learned potential and then loosely by DFT, which in a few left the potential's cell as it was.", "In our tests the cohesive energies of 22 transition metals missed by 0.4 eV per atom on average, and a compound carries its elements' errors in proportion.", "The states at the Fermi level are averaged over about 0.1 eV.", "The formation energy is relative to hcp Sc (ferromagnetic in r²SCAN, unlike the real metal; the moments lower that metal by about 40 meV per Sc atom), hcp Ru and tetragonal In.", "Our list of phases has no other structure of this formula, so none was compared."], "values": {"formation_energy_eV_per_atom": -0.439, "energy_above_hull_meV_per_atom": 100, "cohesive_energy_eV_per_atom": 5.05, "band_gap_eV": 0.0, "states_at_fermi_level_per_eV_per_atom": 0.48, "unenhanced_sommerfeld_coefficient_mJ_per_K2_per_mol_of_atoms": 1.13, "density_g_per_cm3": 7.2, "volume_Å3_per_atom": 18.77, "magnetic_order": "none", "dimensions_of_bonding": 3, "is_polar": false, "nearest_neighbours_Å": {"Ru–Ru": 2.39, "Sc–Ru": 2.72, "Ru–In": 2.73}, "neighbours": {"Sc": "6 Ru (2 at 2.72 and 4 at 2.98 Å), 4 In (2 at 3.13 and 2 at 3.21 Å) and 5 Sc (1 at 3.16 and 4 at 3.62 Å)", "Ru": "2 Ru at 2.39 and 3.20 Å, 6 Sc (2 at 2.72 and 4 at 2.98 Å) and 2 In at 2.73 Å", "In": "4 Ru at 2.73 Å and 8 Sc (4 at 3.13 and 4 at 3.21 Å)"}, "lowest_mixture_of_other_formulas": [{"formula": "Sc3Ru2In", "space_group": "P4/mmm", "share_of_atoms": 0.646, "formation_energy_eV_per_atom": -0.643, "structure_is_from": "OQMD"}, {"formula": "ScRu2", "space_group": "P6_3/mmc", "share_of_atoms": 0.231, "formation_energy_eV_per_atom": -0.404, "structure_is_from": "the Materials Project"}, {"formula": "RuIn3", "space_group": "P4_2/mnm", "share_of_atoms": 0.123, "formation_energy_eV_per_atom": -0.243, "structure_is_from": "the Materials Project"}], "energy_above_that_mixture_meV_per_atom": 100}, "structure": {"cell": {"a": 4.437, "b": 5.591, "c": 7.565}, "sites": [["Sc", "4i", 0, 0, 0.291], ["Ru", "4g", 0, 0.286, 0], ["In", "2b", 0, 0.5, 0.5]], "relaxed_in": "r²SCAN", "before_relaxation": {"source": "a calculated one from the Alexandria database", "space_group": "Immm", "cell": {"a": 4.446, "b": 5.65, "c": 7.572}, "sites": [["Sc", "4i", 0, 0, 0.2919], ["Ru", "4g", 0, 0.2851, 0], ["In", "2b", 0, 0.5, 0.5]]}}, "notes_on_the_results": {"notes": ["No lower state came from starting with parallel or opposed spins."]}, "run_times": {"relaxation_and_ground_state": ["The learned potential PET-MAD, first guess at the structure, which DFT may not use (5 atoms): 11 s on 4 vCPUs (AMD EPYC).", "r²SCAN single point, 9 runs: from 8 s (5 atoms, 96 k-points, spin-polarised) to 32 s (10 atoms, 192 k-points, spin-polarised, light settings) on 4 vCPUs (Intel Xeon), summing to 2.5 min.", "r²SCAN single point, 2 runs (10 atoms, 192 k-points, spin-polarised, light settings): 7 to 10 s each on 16 vCPUs.", "r²SCAN relaxation, 2 runs (5 atoms): 13 s (576 k-points, 6 steps) and 13 s (1,152 k-points, 5 steps) on 16 vCPUs (Intel Xeon).", "r²SCAN single point with band energies (5 atoms, 576 k-points, bands at 398 k-points): 19 s on 4 vCPUs (Intel Xeon).", "Together these used 24 vCPU-minutes."]}}